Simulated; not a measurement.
{"formula": "Sr2Ca8Zn", "space_group": "C2/m", "property": "electric field gradients and quadrupole couplings", "method": {"name": "r²SCAN", "program": "dft", "known_error": "In our tests on 74 crystals, none a known magnet or with a U, 83 quadrupole couplings lay typically 10% from the measured ones, but small ones can be far off, and in four salts with nearly degenerate d orbitals Fe's Mössbauer splittings were mostly 1.6 to 3 times too large."}, "notes": ["The gradients are for atoms at rest. Vzz is the tensor's principal value of largest size. A coupling is the size of eQVzz/h, for the isotope's tabulated quadrupole moment Q (Stone, IAEA, INDC(NDS)-0833, 2021). A site's number counts its element's sites in the structure's order."], "caution": "Some of these results are doubtful; see the notes after them.", "values": {"sites": {"Sr": {"Vzz_1e21_V_per_m2": -1.5, "asymmetry": 0.49, "isotope": "87Sr", "quadrupole_coupling_size_MHz": 11.1, "highest_NQR_line_MHz": 1.81}, "Ca1": {"Vzz_1e21_V_per_m2": -1.06, "asymmetry": 0.74, "isotope": "43Ca", "quadrupole_coupling_size_MHz": 1.04, "highest_NQR_line_MHz": 0.21}, "Ca2": {"Vzz_1e21_V_per_m2": -1.25, "asymmetry": 0.52, "isotope": "43Ca", "quadrupole_coupling_size_MHz": 1.23, "highest_NQR_line_MHz": 0.257}, "Ca3": {"Vzz_1e21_V_per_m2": -0.45, "asymmetry": 0.31, "isotope": "43Ca", "quadrupole_coupling_size_MHz": 0.443, "highest_NQR_line_MHz": 0.094}, "Ca4": {"Vzz_1e21_V_per_m2": -0.56, "asymmetry": 0.25, "isotope": "43Ca", "quadrupole_coupling_size_MHz": 0.548, "highest_NQR_line_MHz": 0.117}, "Zn": {"Vzz_1e21_V_per_m2": 3.55, "asymmetry": 0.66, "Vzz_axis": "towards a neighbouring Ca", "isotope": "67Zn", "quadrupole_coupling_size_MHz": 10.5, "highest_NQR_line_MHz": 2.93}}}, "structure": {"cell": {"a": 20.039, "b": 6.07, "c": 7.702, "beta": 97.29}, "sites": [["Sr", "4i", 0.2863, 0, 0.3476], ["Ca", "4i", 0.0826, 0, 0.381], ["Ca", "4i", 0.1372, 0, 0.8847], ["Ca", "4i", 0.3342, 0, 0.8475], ["Ca", "4i", 0.4784, 0, 0.2337], ["Zn", "2a", 0, 0, 0]], "relaxed_in": "r²SCAN", "starting_structure": "a calculated one from the Alexandria database"}, "ground_state": {"method": "r²SCAN", "program": "dft", "energy_above_hull_meV_per_atom": 66, "magnetic_order": "ferromagnetic", "kind_of_order_is_decided_in_this_method": false}, "notes_on_the_results": {"notes": ["The run for the nuclei lost most of the crystal's weak moments, so its values aren't those of the magnetic state.", "At Sr, Ca1, Ca2, Ca3 and Ca4, a coarser mesh of k-points may change the gradient by up to a quarter, or by 0.04 × 10²¹ V/m² where it is small.", "The remaining notes are on the crystal's structure and ground state.", "The magnetic order is undecided, since the lowest states are too close to rank with confidence. DFT often gives a metal weak moments that the real one lacks, so this one's may not be real."]}, "run_times": {"this_property": ["r²SCAN single point with electric field gradients, 2 runs (11 atoms, spin-polarised): 3.6 min (200 k-points) and 6.9 min (480 k-points) on 16 vCPUs."]}}